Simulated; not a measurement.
{"formula": "Sc3GaO6", "space_group": "R-3", "property": "point defect", "of": {"defect": "interstitial Ga"}, "method": {"name": "r²SCAN supercell at one k-point, searched from several starting structures in PBEsol, relaxed in VASP, given its energies by single points in our DFT code, corrected for its size, and set against HSE06's band edges", "program": "VASP 6.6.1 for the supercells' structures, with our DFT code for their energies, our DFT code for the band edges and the permittivity, and pydefect 0.10.1 for the correction", "known_error": "This sort of defect wasn't checked systematically, but donors' levels deeper than 0.1 eV were 0.4 eV from measured ones on average, and anion vacancies' 0.6 eV; formation energies were 0.5 eV off for Schottky and Frenkel pairs, nearly all in halides, and a like calculation of neutral oxygen vacancies was 0.8 eV off. All those tests but the oxygen vacancies' had VASP's energies for the supercells, and not our DFT code's. The cells weren't relaxed again in our DFT code, which would usually change the energies only slightly. A capture's relaxation and emission peak are more sensitive to that."}, "notes": ["Charges from +3 to +1 were calculated, in a supercell of 80 atoms whose images lie 10.2 Å apart. There, at one mean-value k-point, away from Γ, VASP relaxed nine defect structures with PBEsol, and then, with r²SCAN, the best at each charge that the defect held. A relaxation stops, often at its first step in the second functional, once it is predicted to gain under 4 meV more in the first or 8 meV in the second, and that gain is counted. One that runs out of steps may have up to 50 meV left. The size correction (after Kumagai and Oba) uses a static permittivity of 12.9 to 14.4 by axis.", "The remaining notes are on the crystal's structure and ground state.", "The gap in r²SCAN is typically 20 to 30% too narrow, by our tests."], "caution": "Some of these results are doubtful; see the notes after them.", "values": {"host_band_gap_eV": 6.26, "stable_charges": [3, 1], "further_charges_may_be_stable": true, "transition_levels": [{"charges": "+3/+1", "above_valence_band_eV": 3.81, "below_conduction_band_eV": 2.46}], "formation_energy_with_fermi_level_at_valence_band_top_eV": {"+3": -6.51, "+2": -2.23, "+1": 1.1}, "formation_energy_with_fermi_level_in_mid_gap_eV": 2.88, "growth_for_these_energies": {"favours_the_defect": "most", "chemical_potentials_from_elements_at_0_K_eV": {"Ga": -0.17}, "in_equilibrium_with": ["the phases into which the crystal would decompose, in its place", "solid Sc₂O₃ from the Materials Project", "solid GaO from our own calculations"]}, "opposite_growth": {"chemical_potentials_from_elements_at_0_K_eV": {"Ga": -3.57}, "in_equilibrium_with": ["the phases into which the crystal would decompose, in its place", "O₂ gas at 1000 K and 1 bar", "solid Sc₂O₃ from the Materials Project"], "adds_to_formation_energy_eV": 3.4}, "capture_of_a_carrier": {"charge_before": 1, "captures": "hole", "zero_phonon_line_eV": 3.33, "relaxation_energy_eV": 1.14, "mean_phonon_energy_meV": 62, "huang_rhys_factor": null, "classical_barrier_to_nonradiative_capture_eV": null, "emission_peak_if_radiative_eV": 2.19, "emission_width_at_300_K_eV": 0.69}}, "structure": {"cell": {"a": 8.773, "c": 10.228}, "sites": [["Sc", "18f", 0.0421, 0.2673, 0.2057], ["Ga", "3a", 0, 0, 0], ["Ga", "3b", 0, 0, 0.5], ["O", "18f", 0.0253, 0.2077, 0.4006], ["O", "18f", 0.0272, 0.1867, 0.8791]], "relaxed_in": "r²SCAN", "starting_structure": "a calculated one from the Alexandria database"}, "ground_state": {"method": "r²SCAN", "program": "our DFT code", "energy_above_hull_meV_per_atom": 11, "magnetic_order": "none"}, "notes_on_the_results": {"notes": ["Aligned by the mean electrostatic potential, HSE06's valence-band top lies 0.72 eV below r²SCAN's, and its conduction-band bottom 0.58 eV above r²SCAN's, whose gap is 4.96 eV with the supercell's settings. Unless it is said below, a deep level stays put while those edges move, so its depth changes by that edge's shift.", "The formation energies and levels are from single points in our DFT code with r²SCAN, at the same k-point, on the structures that VASP relaxed: the perfect cell's and the defect's at charges of +3, +2 and +1. The elements' energies are our DFT code's too, as the chemical potentials are. The structures, the spins, the orbitals that decide which states count, the band masses and the relaxation that follows a capture are VASP's. So are r²SCAN's own gap and band edges above, and the energy by which the perfect crystal traps a carrier, which therefore compares only roughly with the energies here.", "The level (+3/+1) takes more than one electron at once (negative U), and there the charge +2 lies 0.48 eV higher. It isn't known whether the defect can turn negative.", "At a charge of +3, it has 6 O at 1.94 to 2.06 Å. At a charge of +1, it has 3 O at 1.87 Å, and one Ga atom has moved 1.5 Å away from it.", "These energies put the crystal 11 meV per atom above its competing phases of other formulas, which is within the functional's error, so it is taken as level with them, which narrows the chemical potentials' range or fixes them. From its element at 0 K, whatever else that would form, it costs 0.17 eV less.", "At a charge of +1 the defect can capture a hole from the valence-band top, which frees 3.33 eV. The atoms then move, and give 1.14 eV to phonons, so the emission peaks at 2.19 eV. Of that relaxation, 0.24 eV is the correction for the cell's size, mostly for the ions' polarisation beyond it. The motion and its forces are only those within the cell. By the forces that set off that motion, the phonons' mean energy is 62 meV. That makes the band 0.63 eV wide at half its height in the cold, and 0.69 eV at 300 K. The classical barrier to capture and the Huang–Rhys factor are too sensitive to the small forces that were left on the initial structure to be given. Any error in HSE06's gap passes into these energies. This capture is at the level (+2/+1), 3.33 eV above the valence-band top and 2.93 eV below the conduction-band bottom. That isn't among the levels above, since the state at a charge of +2 misses being stable by 0.48 eV where it comes nearest. In that state, with one unpaired electron and 33% of the atoms' spin on one Ga, it has 4 O at 1.88 to 2.29 Å, and one Ga atom has moved 1.3 Å away from it. Stiff modes rule the phonons' mean energy, so a Huang–Rhys factor made from it would be a lower bound. The hole is taken from its band's edge, though by this method it first traps itself in this crystal, by 0.46 eV, which would lower the zero-phonon line by as much. In our tests in GaN, this method's emission peaks were 0.15 to 0.9 eV too low.", "These further numbers aren't settled. With a calculated band mass of 2.3 free-electron masses, a hydrogen-like model would bind the electron at a charge of 0 by roughly 0.16 eV.", "No charge more negative than +1 was calculated. The defect may rearrange again to take more carriers, so which of those are stable isn't known.", "These numbers aren't settled, and are only for information. With the Fermi level at the valence-band top, the formation energy came out at 7.20 eV or less at a charge of 0. A bound isn't a run's energy, but that of the next charge with a weakly bound carrier added.", "O₂ is taken as no richer than at 1000 K and 1 bar, and all else is at 0 K. With the Fermi level less than 2.17 eV above the valence-band top its energy is below zero, so it would form until it had pushed the Fermi level back.", "The size correction reaches 1.7 eV, so the energy at a charge of +3 is less sure. Each charge's spin was chosen in PBEsol, at a k-point that splits degenerate levels, so a higher one may be the true one. Only its likeliest places were calculated, so a lower one may have been missed. Only the nearest neighbours are listed, so longer bonds may be left out. HSE06 often makes so wide a gap too narrow, by a few tenths of an eV or, in the widest, by over 2 eV, so levels may lie further from one edge or both than is given, and one just inside the true gap may be missed. The edges' error also passes into the formation energies of charged states, and of those with a shallow or localised carrier.", "The remaining notes are on the crystal's structure and ground state.", "Learned potentials relaxed some other structures of this formula and put them higher, and DFT didn't calculate them, so one may still be lower."]}, "run_times": {"this_property": ["Our DFT code, r²SCAN single point, 5 runs: from 9 s (20 atoms, 54 k-points) to 62 s (81 atoms, 1 k-point, spin-polarised, charged cell) on 4 vCPUs (Intel Xeon), summing to 3.3 min.", "Our DFT code, HSE06 single point with band energies (20 atoms, 3×3×3 k-mesh, bands at 4 k-points): 95 s on 16 vCPUs (Intel Xeon).", "Our DFT code, r²SCAN single point with band energies (20 atoms, 81 k-points, bands at 4 k-points): 8 s on 4 vCPUs (Intel Xeon 6975P-C).", "Our DFT code, r²SCAN DFPT Γ-point phonons, permittivity and Born charges with their ground state (20 atoms, 54 k-points, further k-points of its own for the field's response): 75 s on 4 vCPUs (AMD EPYC 9R45).", "pydefect, finite-size charge corrections, 14 runs: 2 to 3 s each on 4 vCPUs, summing to 33 s.", "Its runs, timed or not, include those on the perfect crystal, and any on an element, but not those behind its hull of competing phases."]}}